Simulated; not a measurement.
{"formula": "InAs", "space_group": "F-43m", "property": "surface energy and band edges", "of": {"face": "(1 1 0)", "termination": "InAs, with InAs at 2.15 Å beneath it as cut"}, "method": {"name": "r²SCAN+rVV10 on a slab, with HSE06 for the band edges that are marked so", "program": "dft", "known_error": "In our tests on ten faces, ionisation energies were on average 0.4 eV off in HSE06 and 0.8 in r²SCAN, and up to 1.1 and 1.7 too low (MgO), and seven faces' affinities 0.3 and 0.4 eV off on average, and up to 0.9 and 1.2; the surface energy is untested."}, "notes": ["The cut breaks 7.6 In–As (2.63 Å) bonds per nm², for the two new faces together.", "The slab is bare and stoichiometric. A learned potential (PET-OMat) chose its cut and starting positions, from which r²SCAN+rVV10 relaxed it, with its middle held. A reconstruction may have been missed."], "caution": "The crystal's structure or ground state is in some doubt; see the notes after the results.", "structure": {"cell": {"a": 6.083}, "sites": [["In", "4a", 0, 0, 0], ["As", "4c", 0.25, 0.25, 0.25]], "relaxed_in": "r²SCAN+rVV10", "starting_structure": "a measured one from the Crystallography Open Database", "slab": {"atoms": 20, "thickness_A": 21.5, "surface_cell": {"a": 4.3, "b": 6.08, "gamma": 90.0}}}, "values": {"surface_energy_J_per_m2": 0.69, "ionisation_energy_eV": 5.07, "electron_affinity_eV": 4.95, "ionisation_energy_hse06_eV": 5.2, "electron_affinity_hse06_eV": 4.77, "gap_at_face_eV": 0.13, "tensile_surface_stress_averaged_over_directions_N_per_m": 0.5, "outer_atoms_move_out_from_slab_middle_A": {"In": -0.48, "As": 0.27}}, "measured": ["The measured ionisation energy is 5.42 eV, on the (110) face (quoted by Cipriano et al., Nanoscale, 2020).", "The measured electron affinity is 4.9 eV (quoted by Smołka et al., Materials, 2022).", "A measured value depends on the face, and on how clean and flat the surface was.", "Measured: electron affinity 4.9 eV (single crystal, (110) face, photoelectric threshold minus gap).", "Measured: ionisation energy 5.31 eV (single crystal, (110) face, 2.5e+15 carriers per cm³, 300 K, photoelectric emission).", "Measured: ionisation energy 5.37 eV (single crystal, (110) face, 1x1 surface).", "Measured: surface energy 0.43 J/m² (single crystal, (110) face, indentation)."], "ground_state": {"method": "r²SCAN+rVV10", "program": "dft", "energy_above_hull_meV_per_atom": 0, "magnetic_order": "none"}, "notes_on_the_results": {"notes": ["The remaining notes are on the crystal's structure and ground state.", "In r²SCAN+rVV10, a gap as narrow as this crystal's is often half the real one, or less."]}, "run_times": {"this_property": ["The learned potential PET-OMat, first guess at the structure, which DFT may not use (2 atoms): 12 s on 4 vCPUs (AMD EPYC).", "The learned potential PET-OMat, screening and relaxations of candidate slabs, 4 runs (at most 128 atoms): from 22 s (1 face) to 79 s (7 faces) on 16 vCPUs, summing to 2.7 min.", "r²SCAN+rVV10 relaxation in a fixed cell, 4 runs (cell with vacuum): from 63 s (14 atoms, 24 k-points, 4 steps) to 3.4 min (20 atoms, 24 k-points, 5 steps) on 16 vCPUs, summing to 7.7 min.", "r²SCAN+rVV10 single point, 11 runs: from 4 s (2 atoms, 490 k-points) to 59 s (4 atoms, 1,976 k-points) on 4 vCPUs (AMD EPYC), summing to 3.9 min.", "r²SCAN+rVV10 single point, 9 runs: from 14 s (12 atoms, 169 k-points, cell with vacuum) to 20 min (48 atoms, 56 k-points, cell with vacuum) on 16 vCPUs, summing to 29 min.", "r²SCAN+rVV10 single point with band energies, 2 runs (cell with vacuum): 54 s (20 atoms, 35 k-points, bands at 26 k-points) and 1.9 min (28 atoms, 25 k-points, bands at 16 k-points) on 16 vCPUs.", "r²SCAN+rVV10 single point with band energies (2 atoms, 7×7×7 k-mesh, bands at 1 k-point): 2 s on 4 vCPUs (AMD EPYC).", "HSE06 single point with band energies, 2 runs (2 atoms, 7×7×7 k-mesh): 31 s (bands at 1 k-point) and 31 s (bands at 2 k-points) on 16 vCPUs (Intel Xeon).", "HSE06 single point, 2 runs (cell with vacuum): 1.8 min (14 atoms, 12 k-points) and 2.5 min (20 atoms, 9 k-points) on 16 vCPUs (AMD EPYC).", "Together these used 13 vCPU-hours.", "These runs were for 5 cuts of its faces together."]}}